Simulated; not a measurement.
{"material": "amorphous Si₀.₆Dy₀.₄O₁.₅₄N₀.₁₇ on GaN", "family": "amorphous insulators on GaN and silicon carbide", "design": {"channel": "GaN", "host": "Si", "guest": "Dy", "share": 0.4, "nitrogen": 0.1}, "what": "one periodic stack of amorphous Si₀.₆Dy₀.₄O₁.₅₄N₀.₁₇ and GaN(0001), with two interfaces", "formula": "Dy17Ga120H18N129O73Si26", "method": "Quenched from the melt with the learned potential PET-MAD, and partly relaxed in r²SCAN (our DFT code) with the channel's inner planes held. The barriers use this stack's line-up, HSE06 edges for the channel, and dielectric-dependent PBE0 edges for the vibrating glass. The channel is two mirrored halves, whose backs are capped with hydrogen and face each other across a gap.", "check_against_measurements": {"summary": "Barriers for holes were compared with 18 photoemission values from three groups, mostly of simple oxides on GaN. A change of insulator within one group's values was 0.63 eV off, against 1.03 eV for predicting no change, but among the metal oxides alone it was hardly better than predicting no change. Barriers for electrons failed the same check (1.6 eV off, no better than no change), and oxynitrides, the interface's own dipole and the other properties are unchecked.", "properties": {"barrier for holes": {"bar": "missed, with an error in a change of 0.63 eV, where 0.5 was allowed and predicting no change gives 1.03", "least_change_taken_as_resolved": "0.65 eV"}}, "failed": {"barrier for electrons": "an error in a change of 1.63 eV, against a bar of 0.50 and 1.60 for predicting no change"}}, "known_limit": "Against 12 measured cases on GaN and SiC, ten of this method's conduction edges were within about 0.8 eV, as often high as low. MgO's was about 3 eV too low, and that of an oxide of Al and Ti 1.5 eV too high. So a change in the barrier for electrons between insulators was no better than predicting none. Where our DFT code holds a lanthanide's 4f shell in the core, it uses pslibrary's PAW files with an added f projector. That projector was set by agreement with VASP, so a repeat in VASP isn't wholly independent.", "caveats": ["The learned potential treated Dy as Y. DFT has Dy with its 4f shell in the core, so the edges leave out any 4f levels.", "By our own rule, a cell is partly crystallised if its cations' strongest Bragg peak is over half a perfect crystal's. Glassy ones have 0.15 to 0.4 of it, and some lie between.", "The hybrid's gaps of these glasses can miss those of real films by about 2 eV either way. Silica's is 9.9 eV against a measured 8.9 (Afanas'ev and Stesmans, 2000), and MgO's barriers on GaN are 2.3 eV for holes and 0.1 for electrons, against a measured 1.2 and 2.8 (Supardan and colleagues, 2019)."], "against_photoemission": "This very pair wasn't compared. In the check's SiO₂ on GaN, the barrier for holes is within 0.1 eV of the median of 2 series of measurements (whose values span 1.2 eV). Nitrogen moves the valence edge, and this design may miss by another amount.", "quench_ps": 13.8, "partly_crystallised": false, "strongest_bragg_peak_of_the_cations": 0.264, "barriers_ev": {"electrons": 3.026, "holes": 0.544}, "r2scan_gap_at_one_k_point_ev": 1.329, "largest_force_left_ev_angstrom": 0.072, "structure_from_learned_potential": {"lattice_angstrom": [[9.567, 5.524, 0.0], [-9.567, 5.524, 0.0], [0.0, 0.0, 46.765]], "sites_fractional": [["Ga", 0.9896, 0.4938, 0.6002], ["Ga", 0.1532, 0.8221, 0.599], ["Ga", 0.9888, 0.0006, 0.605], ["Ga", 0.1666, 0.3289, 0.598], ["Ga", 0.3289, 0.6595, 0.5986], ["Ga", 0.3248, 0.1584, 0.5999], ["Ga", 0.4953, 0.4961, 0.5928], ["Ga", 0.6623, 0.8258, 0.5995], ["Ga", 0.4889, 0.9862, 0.6023], ["Ga", 0.6547, 0.3285, 0.6021], ["Ga", 0.8279, 0.6628, 0.5984], ["Ga", 0.828, 0.1632, 0.6001], ["N", 0.1597, 0.6583, 0.5861], ["N", 0.3266, 0.9907, 0.5874], ["N", 0.1569, 0.1564, 0.5868], ["N", 0.3277, 0.4969, 0.5836], ["N", 0.4963, 0.8281, 0.5867], ["N", 0.4907, 0.3233, 0.5851], ["N", 0.6654, 0.6648, 0.5836], ["N", 0.8264, 0.9964, 0.5872], ["N", 0.6563, 0.1583, 0.5887], ["N", 0.8243, 0.4936, 0.5864], ["N", 0.9913, 0.8356, 0.5874], ["N", 0.996, 0.3293, 0.5867], ["Ga", 0.1656, 0.6653, 0.5444], ["Ga", 0.3331, 0.9988, 0.545], ["Ga", 0.1648, 0.1642, 0.5449], ["Ga", 0.3318, 0.4999, 0.5428], ["Ga", 0.5001, 0.8333, 0.5446], ["Ga", 0.4994, 0.3306, 0.5438], ["Ga", 0.6679, 0.6678, 0.5429], ["Ga", 0.8336, 0.9997, 0.5451], ["Ga", 0.665, 0.1653, 0.5456], ["Ga", 0.832, 0.499, 0.5446], ["Ga", 0.9987, 0.835, 0.5451], ["Ga", 0.9994, 0.3331, 0.5446], ["N", 0.0, 0.5, 0.5308], ["N", 0.1667, 0.8333, 0.5308], ["N", 0.0, 0.0, 0.5308], ["N", 0.1667, 0.3333, 0.5308], ["N", 0.3333, 0.6667, 0.5308], ["N", 0.3333, 0.1667, 0.5308], ["N", 0.5, 0.5, 0.5308], ["N", 0.6667, 0.8333, 0.5308], ["N", 0.5, 0.0, 0.5308], ["N", 0.6667, 0.3333, 0.5308], ["N", 0.8333, 0.6667, 0.5308], ["N", 0.8333, 0.1667, 0.5308], ["Ga", 0.0, 0.5, 0.4889], ["Ga", 0.1667, 0.8333, 0.4889], ["Ga", 0.0, 0.0, 0.4889], ["Ga", 0.1667, 0.3333, 0.4889], ["Ga", 0.3333, 0.6667, 0.4889], ["Ga", 0.3333, 0.1667, 0.4889], ["Ga", 0.5, 0.5, 0.4889], ["Ga", 0.6667, 0.8333, 0.4889], ["Ga", 0.5, 0.0, 0.4889], ["Ga", 0.6667, 0.3333, 0.4889], ["Ga", 0.8333, 0.6667, 0.4889], ["Ga", 0.8333, 0.1667, 0.4889], ["N", 0.1667, 0.6667, 0.4752], ["N", 0.3333, 1.0, 0.4752], ["N", 0.1667, 0.1667, 0.4752], ["N", 0.3333, 0.5, 0.4752], ["N", 0.5, 0.8333, 0.4752], ["N", 0.5, 0.3333, 0.4752], ["N", 0.6667, 0.6667, 0.4752], ["N", 0.8333, 1.0, 0.4752], ["N", 0.6667, 0.1667, 0.4752], ["N", 0.8333, 0.5, 0.4752], ["N", 0.0, 0.8333, 0.4752], ["N", 1.0, 0.3333, 0.4752], ["Ga", 0.1667, 0.6667, 0.4334], ["Ga", 0.3333, 1.0, 0.4334], ["Ga", 0.1667, 0.1667, 0.4334], ["Ga", 0.3333, 0.5, 0.4334], ["Ga", 0.5, 0.8333, 0.4334], ["Ga", 0.5, 0.3333, 0.4334], ["Ga", 0.6667, 0.6667, 0.4334], ["Ga", 0.8333, 1.0, 0.4334], ["Ga", 0.6667, 0.1667, 0.4334], ["Ga", 0.8333, 0.5, 0.4334], ["Ga", 0.0, 0.8333, 0.4334], ["Ga", 1.0, 0.3333, 0.4334], ["N", 0.0, 0.5, 0.4197], ["N", 0.1667, 0.8333, 0.4197], ["N", 0.0, 0.0, 0.4197], ["N", 0.1667, 0.3333, 0.4197], ["N", 0.3333, 0.6667, 0.4197], ["N", 0.3333, 0.1667, 0.4197], ["N", 0.5, 0.5, 0.4197], ["N", 0.6667, 0.8333, 0.4197], ["N", 0.5, 0.0, 0.4197], ["N", 0.6667, 0.3333, 0.4197], ["N", 0.8333, 0.6667, 0.4197], ["N", 0.8333, 0.1667, 0.4197], ["Ga", 0.0, 0.5, 0.3778], ["Ga", 0.1667, 0.8333, 0.3778], ["Ga", 0.0, 0.0, 0.3778], ["Ga", 0.1667, 0.3333, 0.3778], ["Ga", 0.3333, 0.6667, 0.3778], ["Ga", 0.3333, 0.1667, 0.3778], ["Ga", 0.5, 0.5, 0.3778], ["Ga", 0.6667, 0.8333, 0.3778], ["Ga", 0.5, 0.0, 0.3778], ["Ga", 0.6667, 0.3333, 0.3778], ["Ga", 0.8333, 0.6667, 0.3778], ["Ga", 0.8333, 0.1667, 0.3778], ["N", 0.1667, 0.6667, 0.3641], ["N", 0.3333, 1.0, 0.3641], ["N", 0.1667, 0.1667, 0.3641], ["N", 0.3333, 0.5, 0.3641], ["N", 0.5, 0.8333, 0.3641], ["N", 0.5, 0.3333, 0.3641], ["N", 0.6667, 0.6667, 0.3641], ["N", 0.8333, 1.0, 0.3641], ["N", 0.6667, 0.1667, 0.3641], ["N", 0.8333, 0.5, 0.3641], ["N", 0.0, 0.8333, 0.3641], ["N", 1.0, 0.3333, 0.3641], ["H", 0.3333, 1.0, 0.3423], ["H", 0.1667, 0.1667, 0.3423], ["H", 0.3333, 0.5, 0.3423], ["H", 0.5, 0.8333, 0.3423], ["H", 0.6667, 0.6667, 0.3423], ["H", 0.6667, 0.1667, 0.3423], ["H", 0.8333, 0.5, 0.3423], ["H", 0.0, 0.8333, 0.3423], ["H", 1.0, 0.3333, 0.3423], ["Ga", 0.0022, 0.4997, 0.006], ["Ga", 0.1706, 0.837, 0.0015], ["Ga", 0.0028, 0.0078, 0.9984], ["Ga", 0.1742, 0.3352, 0.0007], ["Ga", 0.3383, 0.6697, 0.0071], ["Ga", 0.3394, 0.1702, 0.0018], ["Ga", 0.5094, 0.5047, 0.0002], ["Ga", 0.6713, 0.8362, 0.999], ["Ga", 0.5036, 0.0059, 0.0005], ["Ga", 0.668, 0.3304, 0.9974], ["Ga", 0.8398, 0.6707, 0.9974], ["Ga", 0.8417, 0.173, 0.9976], ["N", 0.1688, 0.6663, 0.0152], ["N", 0.3357, 0.0029, 0.0149], ["N", 0.1705, 0.168, 0.0144], ["N", 0.3414, 0.5045, 0.0143], ["N", 0.5031, 0.8378, 0.0139], ["N", 0.5081, 0.3382, 0.0142], ["N", 0.6744, 0.669, 0.0133], ["N", 0.8355, 0.0044, 0.0131], ["N", 0.6732, 0.167, 0.0137], ["N", 0.8362, 0.5024, 0.0127], ["N", 0.0028, 0.8383, 0.0122], ["N", 0.0092, 0.3373, 0.0146], ["Ga", 0.1665, 0.6672, 0.0574], ["Ga", 0.3341, 0.001, 0.0561], ["Ga", 0.1667, 0.1657, 0.0557], ["Ga", 0.3345, 0.4988, 0.0565], ["Ga", 0.5028, 0.8362, 0.0562], ["Ga", 0.5017, 0.334, 0.0555], ["Ga", 0.6679, 0.667, 0.055], ["Ga", 0.8339, 0.0011, 0.0547], ["Ga", 0.6683, 0.1672, 0.055], ["Ga", 0.8313, 0.5001, 0.0553], ["Ga", 0.9993, 0.8343, 0.0547], ["Ga", 0.0005, 0.3318, 0.0563], ["N", 0.0, 0.5, 0.0692], ["N", 0.1667, 0.8333, 0.0692], ["N", 0.0, 0.0, 0.0692], ["N", 0.1667, 0.3333, 0.0692], ["N", 0.3333, 0.6667, 0.0692], ["N", 0.3333, 0.1667, 0.0692], ["N", 0.5, 0.5, 0.0692], ["N", 0.6667, 0.8333, 0.0692], ["N", 0.5, 0.0, 0.0692], ["N", 0.6667, 0.3333, 0.0692], ["N", 0.8333, 0.6667, 0.0692], ["N", 0.8333, 0.1667, 0.0692], ["Ga", 0.0, 0.5, 0.1111], ["Ga", 0.1667, 0.8333, 0.1111], ["Ga", 0.0, 0.0, 0.1111], ["Ga", 0.1667, 0.3333, 0.1111], ["Ga", 0.3333, 0.6667, 0.1111], ["Ga", 0.3333, 0.1667, 0.1111], ["Ga", 0.5, 0.5, 0.1111], ["Ga", 0.6667, 0.8333, 0.1111], ["Ga", 0.5, 0.0, 0.1111], ["Ga", 0.6667, 0.3333, 0.1111], ["Ga", 0.8333, 0.6667, 0.1111], ["Ga", 0.8333, 0.1667, 0.1111], ["N", 0.1667, 0.6667, 0.1248], ["N", 0.3333, 1.0, 0.1248], ["N", 0.1667, 0.1667, 0.1248], ["N", 0.3333, 0.5, 0.1248], ["N", 0.5, 0.8333, 0.1248], ["N", 0.5, 0.3333, 0.1248], ["N", 0.6667, 0.6667, 0.1248], ["N", 0.8333, 1.0, 0.1248], ["N", 0.6667, 0.1667, 0.1248], ["N", 0.8333, 0.5, 0.1248], ["N", 0.0, 0.8333, 0.1248], ["N", 1.0, 0.3333, 0.1248], ["Ga", 0.1667, 0.6667, 0.1666], ["Ga", 0.3333, 1.0, 0.1666], ["Ga", 0.1667, 0.1667, 0.1666], ["Ga", 0.3333, 0.5, 0.1666], ["Ga", 0.5, 0.8333, 0.1666], ["Ga", 0.5, 0.3333, 0.1666], ["Ga", 0.6667, 0.6667, 0.1666], ["Ga", 0.8333, 1.0, 0.1666], ["Ga", 0.6667, 0.1667, 0.1666], ["Ga", 0.8333, 0.5, 0.1666], ["Ga", 0.0, 0.8333, 0.1666], ["Ga", 1.0, 0.3333, 0.1666], ["N", 0.0, 0.5, 0.1803], ["N", 0.1667, 0.8333, 0.1803], ["N", 0.0, 0.0, 0.1803], ["N", 0.1667, 0.3333, 0.1803], ["N", 0.3333, 0.6667, 0.1803], ["N", 0.3333, 0.1667, 0.1803], ["N", 0.5, 0.5, 0.1803], ["N", 0.6667, 0.8333, 0.1803], ["N", 0.5, 0.0, 0.1803], ["N", 0.6667, 0.3333, 0.1803], ["N", 0.8333, 0.6667, 0.1803], ["N", 0.8333, 0.1667, 0.1803], ["Ga", 0.0, 0.5, 0.2221], ["Ga", 0.1667, 0.8333, 0.2221], ["Ga", 0.0, 0.0, 0.2221], ["Ga", 0.1667, 0.3333, 0.2221], ["Ga", 0.3333, 0.6667, 0.2221], ["Ga", 0.3333, 0.1667, 0.2221], ["Ga", 0.5, 0.5, 0.2221], ["Ga", 0.6667, 0.8333, 0.2221], ["Ga", 0.5, 0.0, 0.2221], ["Ga", 0.6667, 0.3333, 0.2221], ["Ga", 0.8333, 0.6667, 0.2221], ["Ga", 0.8333, 0.1667, 0.2221], ["N", 0.1667, 0.6667, 0.2358], ["N", 0.3333, 1.0, 0.2358], ["N", 0.1667, 0.1667, 0.2358], ["N", 0.3333, 0.5, 0.2358], ["N", 0.5, 0.8333, 0.2358], ["N", 0.5, 0.3333, 0.2358], ["N", 0.6667, 0.6667, 0.2358], ["N", 0.8333, 1.0, 0.2358], ["N", 0.6667, 0.1667, 0.2358], ["N", 0.8333, 0.5, 0.2358], ["N", 0.0, 0.8333, 0.2358], ["N", 1.0, 0.3333, 0.2358], ["H", 0.3333, 1.0, 0.2576], ["H", 0.1667, 0.1667, 0.2576], ["H", 0.3333, 0.5, 0.2576], ["H", 0.5, 0.8333, 0.2576], ["H", 0.6667, 0.6667, 0.2576], ["H", 0.6667, 0.1667, 0.2576], ["H", 0.8333, 0.5, 0.2576], ["H", 0.0, 0.8333, 0.2576], ["H", 1.0, 0.3333, 0.2576], ["O", 0.2308, 0.0334, 0.7774], ["Si", 0.36, 0.4415, 0.7192], ["O", 0.3811, 0.7124, 0.7497], ["N", 0.6791, 0.6502, 0.854], ["N", 0.5382, 0.7275, 0.8958], ["Si", 0.8232, 0.3206, 0.9442], ["O", 0.5761, 0.0728, 0.8358], ["Dy", 0.5107, 0.1753, 0.9263], ["N", 0.2336, 0.4178, 0.7431], ["O", 0.7411, 0.5378, 0.9123], ["Dy", 0.1341, 0.4554, 0.6619], ["O", 0.1861, 0.7995, 0.9646], ["O", 0.9326, 0.4911, 0.9404], ["N", 0.65, 0.2239, 0.7109], ["Dy", 0.1984, 0.5986, 0.7241], ["Dy", 0.2677, 0.9614, 0.6632], ["Si", 0.5566, 0.3739, 0.792], ["N", 0.9013, 0.2329, 0.9591], ["O", 0.1745, 0.083, 0.8835], ["Dy", 0.8018, 0.7274, 0.8115], ["O", 0.0852, 0.2272, 0.9152], ["N", 0.6153, 0.9539, 0.7341], ["Si", 0.0444, 0.6193, 0.787], ["Si", 0.3225, 0.8791, 0.9453], ["O", 0.5004, 0.8601, 0.7929], ["O", 0.3345, 0.6483, 0.6385], ["Dy", 0.6998, 0.4687, 0.8678], ["Si", 0.4852, 0.8741, 0.7592], ["Si", 0.4593, 0.8219, 0.902], ["O", 0.3194, 0.1496, 0.6396], ["Si", 0.3938, 0.7767, 0.6615], ["O", 0.4948, 0.4852, 0.9593], ["Si", 0.2349, 0.9012, 0.7668], ["O", 0.9675, 0.4808, 0.6399], ["Dy", 0.4513, 0.1984, 0.7364], ["O", 0.2557, 0.7354, 0.6816], ["O", 0.2929, 0.0336, 0.7081], ["O", 0.6382, 0.3208, 0.6409], ["O", 0.8366, 0.1718, 0.6404], ["O", 0.7973, 0.6502, 0.6391], ["O", 0.0387, 0.5462, 0.7567], ["O", 0.9113, 0.6365, 0.7905], ["O", 0.6002, 0.5732, 0.6791], ["O", 0.2607, 0.3444, 0.8693], ["O", 0.3364, 0.0457, 0.8378], ["O", 0.8943, 0.4937, 0.8563], ["Si", 0.6595, 0.6196, 0.7127], ["Si", 0.2614, 0.4567, 0.8467], ["Dy", 0.1986, 0.1535, 0.8095], ["O", 0.5761, 0.9927, 0.9082], ["O", 0.2231, 0.3481, 0.9631], ["O", 0.3994, 0.9649, 0.7565], ["Si", 0.6487, 0.6423, 0.6474], ["O", 0.4392, 0.9242, 0.6433], ["Dy", 0.9613, 0.6521, 0.6692], ["O", 0.3964, 0.3016, 0.7801], ["O", 0.1403, 0.4871, 0.8583], ["O", 0.603, 0.536, 0.7961], ["O", 0.367, 0.8365, 0.8767], ["O", 0.7842, 0.5811, 0.7136], ["O", 0.8419, 0.6708, 0.9577], ["O", 0.8066, 0.0804, 0.8143], ["Dy", 0.4033, 0.5313, 0.7774], ["Si", 0.6514, 0.883, 0.7041], ["O", 0.7677, 0.2447, 0.9121], ["O", 0.3102, 0.4943, 0.6903], ["Si", 0.6971, 0.028, 0.8398], ["O", 0.3625, 0.7688, 0.9311], ["O", 0.0598, 0.8536, 0.6879], ["O", 0.7809, 0.1016, 0.8687], ["O", 0.5593, 0.3059, 0.8243], ["Dy", 0.7706, 0.295, 0.6677], ["O", 0.1167, 0.7944, 0.6371], ["Si", 0.1256, 0.9395, 0.7169], ["O", 0.2063, 0.3457, 0.6361], ["Si", 0.7425, 0.0908, 0.902], ["O", 0.0042, 0.0487, 0.9604], ["N", 0.6758, 0.2997, 0.959], ["O", 0.787, 0.8714, 0.7834], ["Si", 0.9041, 0.1074, 0.6644], ["N", 0.5199, 0.5421, 0.7346], ["O", 0.3532, 0.308, 0.9163], ["Dy", 0.3671, 0.8391, 0.8301], ["O", 0.9753, 0.4845, 0.6965], ["O", 0.0602, 0.5253, 0.8112], ["O", 0.2538, 0.3899, 0.8154], ["O", 0.4064, 0.6126, 0.8446], ["O", 0.3649, 0.2051, 0.9628], ["Si", 0.0509, 0.5566, 0.8453], ["O", 0.0234, 0.2409, 0.6825], ["Si", 0.2086, 0.231, 0.8954], ["Si", 0.8956, 0.0154, 0.7985], ["O", 0.6383, 0.3363, 0.7679], ["O", 0.5173, 0.5111, 0.6315], ["O", 0.1373, 0.7269, 0.8478], ["O", 0.3104, 0.975, 0.9206], ["O", 0.9805, 0.9713, 0.8218], ["O", 0.6058, 0.8592, 0.8443], ["O", 0.6492, 0.8069, 0.9618], ["O", 0.8308, 0.0354, 0.9192], ["Si", 0.7196, 0.1225, 0.7208], ["O", 0.4624, 0.9981, 0.9622], ["O", 0.5135, 0.7967, 0.684], ["O", 0.9585, 0.022, 0.6447], ["O", 0.1966, 0.7742, 0.7895], ["N", 0.7701, 0.0465, 0.6909], ["O", 0.0106, 0.7307, 0.9106], ["Si", 0.5673, 0.7059, 0.8608], ["O", 0.7231, 0.7896, 0.7107], ["O", 0.0248, 0.1439, 0.7817], ["O", 0.6576, 0.7867, 0.6383], ["O", 0.1293, 0.8256, 0.7399], ["O", 0.5385, 0.2313, 0.8763], ["O", 0.3625, 0.3012, 0.7073], ["Dy", 0.0422, 0.2063, 0.7359], ["Si", 0.9648, 0.1402, 0.9397], ["Dy", 0.376, 0.3474, 0.6606], ["O", 0.8548, 0.2279, 0.74], ["Dy", 0.6472, 0.6739, 0.9314], ["O", 0.0602, 0.029, 0.7272], ["Si", 0.3518, 0.337, 0.9506], ["Dy", 0.1727, 0.8835, 0.8834], ["Si", 0.4972, 0.1622, 0.8447], ["Si", 0.8919, 0.6107, 0.9299], ["Dy", 0.8237, 0.4278, 0.7376]]}, "structure_after_r2scan": {"lattice_angstrom": [[9.567, 5.524, 0.0], [-9.567, 5.524, 0.0], [0.0, 0.0, 46.765]], "sites_fractional": [["Ga", 0.9912, 0.4954, 0.6003], ["Ga", 0.1547, 0.8236, 0.5995], ["Ga", 0.9904, 0.0024, 0.605], ["Ga", 0.1671, 0.3304, 0.5985], ["Ga", 0.3307, 0.6612, 0.5987], ["Ga", 0.3262, 0.1596, 0.6001], ["Ga", 0.496, 0.4962, 0.5933], ["Ga", 0.6634, 0.8264, 0.5994], ["Ga", 0.4909, 0.9878, 0.6022], ["Ga", 0.657, 0.3293, 0.602], ["Ga", 0.8288, 0.6634, 0.5986], ["Ga", 0.8294, 0.1645, 0.6002], ["N", 0.1617, 0.66, 0.5862], ["N", 0.328, 0.9919, 0.5874], ["N", 0.1585, 0.1583, 0.5869], ["N", 0.3293, 0.4982, 0.5838], ["N", 0.4977, 0.8292, 0.5865], ["N", 0.4922, 0.3243, 0.5852], ["N", 0.666, 0.6648, 0.5837], ["N", 0.8274, 0.9973, 0.5872], ["N", 0.658, 0.1593, 0.5883], ["N", 0.8259, 0.4951, 0.5862], ["N", 0.9922, 0.8362, 0.5874], ["N", 0.997, 0.3305, 0.5865], ["Ga", 0.1658, 0.6656, 0.5446], ["Ga", 0.3332, 0.999, 0.5452], ["Ga", 0.165, 0.1646, 0.5451], ["Ga", 0.3319, 0.5, 0.5431], ["Ga", 0.5002, 0.8335, 0.5447], ["Ga", 0.4995, 0.3307, 0.544], ["Ga", 0.6679, 0.6677, 0.5431], ["Ga", 0.8337, 0.9999, 0.5452], ["Ga", 0.6651, 0.1654, 0.5457], ["Ga", 0.8321, 0.4991, 0.5447], ["Ga", 0.9988, 0.8351, 0.5453], ["Ga", 0.9997, 0.3334, 0.5448], ["N", 0.0, 0.5, 0.5308], ["N", 0.1667, 0.8333, 0.5308], ["N", 0.0, 0.0, 0.5308], ["N", 0.1667, 0.3333, 0.5308], ["N", 0.3333, 0.6667, 0.5308], ["N", 0.3333, 0.1667, 0.5308], ["N", 0.5, 0.5, 0.5308], ["N", 0.6667, 0.8333, 0.5308], ["N", 0.5, 0.0, 0.5308], ["N", 0.6667, 0.3333, 0.5308], ["N", 0.8333, 0.6667, 0.5308], ["N", 0.8333, 0.1667, 0.5308], ["Ga", 0.0, 0.5, 0.4889], ["Ga", 0.1667, 0.8333, 0.4889], ["Ga", 0.0, 0.0, 0.4889], ["Ga", 0.1667, 0.3333, 0.4889], ["Ga", 0.3333, 0.6667, 0.4889], ["Ga", 0.3333, 0.1667, 0.4889], ["Ga", 0.5, 0.5, 0.4889], ["Ga", 0.6667, 0.8333, 0.4889], ["Ga", 0.5, 0.0, 0.4889], ["Ga", 0.6667, 0.3333, 0.4889], ["Ga", 0.8333, 0.6667, 0.4889], ["Ga", 0.8333, 0.1667, 0.4889], ["N", 0.1667, 0.6667, 0.4752], ["N", 0.3333, 1.0, 0.4752], ["N", 0.1667, 0.1667, 0.4752], ["N", 0.3333, 0.5, 0.4752], ["N", 0.5, 0.8333, 0.4752], ["N", 0.5, 0.3333, 0.4752], ["N", 0.6667, 0.6667, 0.4752], ["N", 0.8333, 1.0, 0.4752], ["N", 0.6667, 0.1667, 0.4752], ["N", 0.8333, 0.5, 0.4752], ["N", 0.0, 0.8333, 0.4752], ["N", 1.0, 0.3333, 0.4752], ["Ga", 0.1667, 0.6667, 0.4334], ["Ga", 0.3333, 1.0, 0.4334], ["Ga", 0.1667, 0.1667, 0.4334], ["Ga", 0.3333, 0.5, 0.4334], ["Ga", 0.5, 0.8333, 0.4334], ["Ga", 0.5, 0.3333, 0.4334], ["Ga", 0.6667, 0.6667, 0.4334], ["Ga", 0.8333, 1.0, 0.4334], ["Ga", 0.6667, 0.1667, 0.4334], ["Ga", 0.8333, 0.5, 0.4334], ["Ga", 0.0, 0.8333, 0.4334], ["Ga", 1.0, 0.3333, 0.4334], ["N", 0.0, 0.5, 0.4197], ["N", 0.1667, 0.8333, 0.4197], ["N", 0.0, 0.0, 0.4197], ["N", 0.1667, 0.3333, 0.4197], ["N", 0.3333, 0.6667, 0.4197], ["N", 0.3333, 0.1667, 0.4197], ["N", 0.5, 0.5, 0.4197], ["N", 0.6667, 0.8333, 0.4197], ["N", 0.5, 0.0, 0.4197], ["N", 0.6667, 0.3333, 0.4197], ["N", 0.8333, 0.6667, 0.4197], ["N", 0.8333, 0.1667, 0.4197], ["Ga", 0.0, 0.5, 0.3778], ["Ga", 0.1667, 0.8333, 0.3778], ["Ga", 0.0, 0.0, 0.3778], ["Ga", 0.1667, 0.3333, 0.3778], ["Ga", 0.3333, 0.6667, 0.3778], ["Ga", 0.3333, 0.1667, 0.3778], ["Ga", 0.5, 0.5, 0.3778], ["Ga", 0.6667, 0.8333, 0.3778], ["Ga", 0.5, 0.0, 0.3778], ["Ga", 0.6667, 0.3333, 0.3778], ["Ga", 0.8333, 0.6667, 0.3778], ["Ga", 0.8333, 0.1667, 0.3778], ["N", 0.1667, 0.6667, 0.3641], ["N", 0.3333, 1.0, 0.3641], ["N", 0.1667, 0.1667, 0.3641], ["N", 0.3333, 0.5, 0.3641], ["N", 0.5, 0.8333, 0.3641], ["N", 0.5, 0.3333, 0.3641], ["N", 0.6667, 0.6667, 0.3641], ["N", 0.8333, 1.0, 0.3641], ["N", 0.6667, 0.1667, 0.3641], ["N", 0.8333, 0.5, 0.3641], ["N", 0.0, 0.8333, 0.3641], ["N", 1.0, 0.3333, 0.3641], ["H", 0.3333, 1.0, 0.3423], ["H", 0.1667, 0.1667, 0.3423], ["H", 0.3333, 0.5, 0.3423], ["H", 0.5, 0.8333, 0.3423], ["H", 0.6667, 0.6667, 0.3423], ["H", 0.6667, 0.1667, 0.3423], ["H", 0.8333, 0.5, 0.3423], ["H", 0.0, 0.8333, 0.3423], ["H", 1.0, 0.3333, 0.3423], ["Ga", 0.0029, 0.5017, 0.0045], ["Ga", 0.1716, 0.8397, 0.0014], ["Ga", 0.0037, 0.0105, 0.9979], ["Ga", 0.175, 0.3376, 0.0005], ["Ga", 0.339, 0.6718, 0.0064], ["Ga", 0.3404, 0.1728, 0.0015], ["Ga", 0.5107, 0.5073, 0.9999], ["Ga", 0.6717, 0.8377, 0.9984], ["Ga", 0.5044, 0.0083, 0.0001], ["Ga", 0.6687, 0.3326, 0.9971], ["Ga", 0.8405, 0.6732, 0.9974], ["Ga", 0.8424, 0.1755, 0.9973], ["N", 0.1694, 0.6684, 0.0148], ["N", 0.337, 0.0056, 0.0149], ["N", 0.1715, 0.1703, 0.0143], ["N", 0.3427, 0.5069, 0.0142], ["N", 0.5041, 0.84, 0.0136], ["N", 0.509, 0.3406, 0.0141], ["N", 0.6752, 0.6713, 0.0133], ["N", 0.8362, 0.0064, 0.0127], ["N", 0.674, 0.1691, 0.0135], ["N", 0.8376, 0.505, 0.0127], ["N", 0.004, 0.8413, 0.0122], ["N", 0.0102, 0.3397, 0.0145], ["Ga", 0.1663, 0.667, 0.057], ["Ga", 0.3343, 0.0014, 0.0559], ["Ga", 0.1667, 0.1659, 0.0554], ["Ga", 0.3346, 0.4992, 0.0562], ["Ga", 0.5029, 0.8365, 0.0558], ["Ga", 0.5019, 0.3344, 0.0553], ["Ga", 0.668, 0.6672, 0.0548], ["Ga", 0.8338, 0.0014, 0.0544], ["Ga", 0.6683, 0.1674, 0.0548], ["Ga", 0.8317, 0.5004, 0.0551], ["Ga", 0.9994, 0.8348, 0.0545], ["Ga", 0.0007, 0.3325, 0.056], ["N", 0.0, 0.5, 0.0692], ["N", 0.1667, 0.8333, 0.0692], ["N", 0.0, 0.0, 0.0692], ["N", 0.1667, 0.3333, 0.0692], ["N", 0.3333, 0.6667, 0.0692], ["N", 0.3333, 0.1667, 0.0692], ["N", 0.5, 0.5, 0.0692], ["N", 0.6667, 0.8333, 0.0692], ["N", 0.5, 0.0, 0.0692], ["N", 0.6667, 0.3333, 0.0692], ["N", 0.8333, 0.6667, 0.0692], ["N", 0.8333, 0.1667, 0.0692], ["Ga", 0.0, 0.5, 0.1111], ["Ga", 0.1667, 0.8333, 0.1111], ["Ga", 0.0, 0.0, 0.1111], ["Ga", 0.1667, 0.3333, 0.1111], ["Ga", 0.3333, 0.6667, 0.1111], ["Ga", 0.3333, 0.1667, 0.1111], ["Ga", 0.5, 0.5, 0.1111], ["Ga", 0.6667, 0.8333, 0.1111], ["Ga", 0.5, 0.0, 0.1111], ["Ga", 0.6667, 0.3333, 0.1111], ["Ga", 0.8333, 0.6667, 0.1111], ["Ga", 0.8333, 0.1667, 0.1111], ["N", 0.1667, 0.6667, 0.1248], ["N", 0.3333, 1.0, 0.1248], ["N", 0.1667, 0.1667, 0.1248], ["N", 0.3333, 0.5, 0.1248], ["N", 0.5, 0.8333, 0.1248], ["N", 0.5, 0.3333, 0.1248], ["N", 0.6667, 0.6667, 0.1248], ["N", 0.8333, 1.0, 0.1248], ["N", 0.6667, 0.1667, 0.1248], ["N", 0.8333, 0.5, 0.1248], ["N", 0.0, 0.8333, 0.1248], ["N", 1.0, 0.3333, 0.1248], ["Ga", 0.1667, 0.6667, 0.1666], ["Ga", 0.3333, 1.0, 0.1666], ["Ga", 0.1667, 0.1667, 0.1666], ["Ga", 0.3333, 0.5, 0.1666], ["Ga", 0.5, 0.8333, 0.1666], ["Ga", 0.5, 0.3333, 0.1666], ["Ga", 0.6667, 0.6667, 0.1666], ["Ga", 0.8333, 1.0, 0.1666], ["Ga", 0.6667, 0.1667, 0.1666], ["Ga", 0.8333, 0.5, 0.1666], ["Ga", 0.0, 0.8333, 0.1666], ["Ga", 1.0, 0.3333, 0.1666], ["N", 0.0, 0.5, 0.1803], ["N", 0.1667, 0.8333, 0.1803], ["N", 0.0, 0.0, 0.1803], ["N", 0.1667, 0.3333, 0.1803], ["N", 0.3333, 0.6667, 0.1803], ["N", 0.3333, 0.1667, 0.1803], ["N", 0.5, 0.5, 0.1803], ["N", 0.6667, 0.8333, 0.1803], ["N", 0.5, 0.0, 0.1803], ["N", 0.6667, 0.3333, 0.1803], ["N", 0.8333, 0.6667, 0.1803], ["N", 0.8333, 0.1667, 0.1803], ["Ga", 0.0, 0.5, 0.2221], ["Ga", 0.1667, 0.8333, 0.2221], ["Ga", 0.0, 0.0, 0.2221], ["Ga", 0.1667, 0.3333, 0.2221], ["Ga", 0.3333, 0.6667, 0.2221], ["Ga", 0.3333, 0.1667, 0.2221], ["Ga", 0.5, 0.5, 0.2221], ["Ga", 0.6667, 0.8333, 0.2221], ["Ga", 0.5, 0.0, 0.2221], ["Ga", 0.6667, 0.3333, 0.2221], ["Ga", 0.8333, 0.6667, 0.2221], ["Ga", 0.8333, 0.1667, 0.2221], ["N", 0.1667, 0.6667, 0.2358], ["N", 0.3333, 1.0, 0.2358], ["N", 0.1667, 0.1667, 0.2358], ["N", 0.3333, 0.5, 0.2358], ["N", 0.5, 0.8333, 0.2358], ["N", 0.5, 0.3333, 0.2358], ["N", 0.6667, 0.6667, 0.2358], ["N", 0.8333, 1.0, 0.2358], ["N", 0.6667, 0.1667, 0.2358], ["N", 0.8333, 0.5, 0.2358], ["N", 0.0, 0.8333, 0.2358], ["N", 1.0, 0.3333, 0.2358], ["H", 0.3333, 1.0, 0.2576], ["H", 0.1667, 0.1667, 0.2576], ["H", 0.3333, 0.5, 0.2576], ["H", 0.5, 0.8333, 0.2576], ["H", 0.6667, 0.6667, 0.2576], ["H", 0.6667, 0.1667, 0.2576], ["H", 0.8333, 0.5, 0.2576], ["H", 0.0, 0.8333, 0.2576], ["H", 1.0, 0.3333, 0.2576], ["O", 0.2562, 0.0627, 0.7735], ["Si", 0.3677, 0.4509, 0.7198], ["O", 0.3919, 0.7208, 0.7519], ["N", 0.6878, 0.6663, 0.8547], ["N", 0.541, 0.7425, 0.8949], ["Si", 0.8275, 0.3293, 0.9444], ["O", 0.5894, 0.0927, 0.836], ["Dy", 0.5144, 0.1848, 0.9252], ["N", 0.2428, 0.4289, 0.7438], ["O", 0.7456, 0.5446, 0.9126], ["Dy", 0.1389, 0.4663, 0.6626], ["O", 0.1887, 0.8059, 0.9644], ["O", 0.937, 0.5011, 0.9419], ["N", 0.6532, 0.232, 0.711], ["Dy", 0.2136, 0.6083, 0.7248], ["Dy", 0.2733, 0.9645, 0.6638], ["Si", 0.5714, 0.3929, 0.7918], ["N", 0.9056, 0.2411, 0.9591], ["O", 0.1833, 0.0994, 0.8815], ["Dy", 0.8136, 0.7427, 0.8119], ["O", 0.0883, 0.2336, 0.9149], ["N", 0.6224, 0.9621, 0.7338], ["Si", 0.0541, 0.6392, 0.7857], ["Si", 0.3242, 0.8885, 0.9449], ["O", 0.5106, 0.894, 0.7927], ["O", 0.3392, 0.6533, 0.6386], ["Dy", 0.7094, 0.4848, 0.8675], ["Si", 0.4922, 0.8869, 0.7589], ["Si", 0.4624, 0.8368, 0.9009], ["O", 0.3209, 0.1519, 0.6396], ["Si", 0.4009, 0.7822, 0.6615], ["O", 0.4967, 0.4906, 0.9591], ["Si", 0.242, 0.9185, 0.7643], ["O", 0.9724, 0.4876, 0.6396], ["Dy", 0.4542, 0.2079, 0.737], ["O", 0.2637, 0.7426, 0.6818], ["O", 0.291, 0.0465, 0.7075], ["O", 0.6442, 0.3214, 0.6406], ["O", 0.8406, 0.1776, 0.64], ["O", 0.7979, 0.6502, 0.639], ["O", 0.05, 0.5656, 0.7555], ["O", 0.9175, 0.6499, 0.7894], ["O", 0.6024, 0.5774, 0.6793], ["O", 0.2689, 0.3685, 0.8712], ["O", 0.3511, 0.0691, 0.8351], ["O", 0.9032, 0.5129, 0.8546], ["Si", 0.6659, 0.6275, 0.7126], ["Si", 0.2687, 0.4725, 0.8467], ["Dy", 0.2114, 0.1687, 0.8083], ["O", 0.58, 0.0082, 0.908], ["O", 0.2243, 0.3518, 0.963], ["O", 0.3998, 0.9677, 0.752], ["Si", 0.649, 0.6418, 0.6475], ["O", 0.4445, 0.9281, 0.6429], ["Dy", 0.9622, 0.6566, 0.6698], ["O", 0.4097, 0.3224, 0.7811], ["O", 0.1498, 0.5084, 0.8576], ["O", 0.6174, 0.5551, 0.7957], ["O", 0.3723, 0.8565, 0.8759], ["O", 0.7918, 0.5899, 0.7127], ["O", 0.8455, 0.6795, 0.958], ["O", 0.8213, 0.0968, 0.8148], ["Dy", 0.4129, 0.5417, 0.7783], ["Si", 0.6594, 0.8921, 0.704], ["O", 0.7769, 0.2581, 0.9119], ["O", 0.315, 0.5021, 0.6909], ["Si", 0.7067, 0.0426, 0.8394], ["O", 0.3634, 0.7803, 0.9297], ["O", 0.0635, 0.8617, 0.6868], ["O", 0.7882, 0.1119, 0.8689], ["O", 0.5774, 0.328, 0.8242], ["Dy", 0.7775, 0.3003, 0.6682], ["O", 0.1202, 0.7988, 0.6374], ["Si", 0.1232, 0.9516, 0.7156], ["O", 0.2071, 0.3519, 0.6364], ["Si", 0.7475, 0.1026, 0.9019], ["O", 0.0062, 0.0547, 0.9602], ["N", 0.6782, 0.3052, 0.9588], ["O", 0.7942, 0.8847, 0.7841], ["Si", 0.9094, 0.1153, 0.6642], ["N", 0.5279, 0.551, 0.7346], ["O", 0.3572, 0.3139, 0.9163], ["Dy", 0.3746, 0.8653, 0.8291], ["O", 0.9793, 0.4905, 0.6961], ["O", 0.0755, 0.5492, 0.8102], ["O", 0.2588, 0.3976, 0.8163], ["O", 0.4151, 0.6263, 0.843], ["O", 0.3672, 0.2103, 0.9627], ["Si", 0.0614, 0.5779, 0.8442], ["O", 0.0274, 0.2513, 0.682], ["Si", 0.2143, 0.2441, 0.8949], ["Si", 0.9065, 0.0289, 0.7985], ["O", 0.6476, 0.3502, 0.7676], ["O", 0.5175, 0.5085, 0.632], ["O", 0.1436, 0.7482, 0.8469], ["O", 0.3115, 0.9865, 0.9207], ["O", 0.9949, 0.985, 0.8208], ["O", 0.6118, 0.874, 0.8434], ["O", 0.6477, 0.806, 0.9612], ["O", 0.8324, 0.0443, 0.9196], ["Si", 0.7233, 0.1312, 0.7208], ["O", 0.4641, 0.0051, 0.962], ["O", 0.5211, 0.8036, 0.6839], ["O", 0.9631, 0.0296, 0.6444], ["O", 0.2031, 0.7971, 0.7884], ["N", 0.7755, 0.0552, 0.6906], ["O", 0.0143, 0.7388, 0.9109], ["Si", 0.5736, 0.7212, 0.86], ["O", 0.7301, 0.7973, 0.7101], ["O", 0.0345, 0.1543, 0.7808], ["O", 0.6579, 0.7857, 0.6379], ["O", 0.124, 0.8417, 0.7398], ["O", 0.5452, 0.2464, 0.876], ["O", 0.3673, 0.3099, 0.7079], ["Dy", 0.0471, 0.219, 0.7357], ["Si", 0.9687, 0.1483, 0.9396], ["Dy", 0.3719, 0.3467, 0.6613], ["O", 0.8601, 0.2383, 0.7396], ["Dy", 0.6452, 0.6782, 0.9294], ["O", 0.0515, 0.0374, 0.7244], ["Si", 0.3538, 0.3418, 0.9505], ["Dy", 0.1735, 0.8948, 0.8836], ["Si", 0.5106, 0.1825, 0.8439], ["Si", 0.8957, 0.6195, 0.9304], ["Dy", 0.8314, 0.4378, 0.7373]]}, "definitions": "The barrier for holes is the channel's valence edge less the insulator's, and that for electrons is the insulator's conduction edge less the channel's. By our own rule, the glass's valence edge passes over one filled level for every 20 anions, which in oxides usually puts it 0.2 to 0.7 eV under the highest, and with nitrogen can put it further. Its conduction edge passes over up to as many empty levels that are spread over fewer than ten atoms.", "run_times": ["r²SCAN and HSE06 on the channel's crystal in our DFT code (4 atoms): 11 s on 16 vCPUs (Intel Xeon).", "melt, quench and vibrations of the glass with PET-MAD, 6 runs (109 atoms): 2,090 to 2,168 s each on 4 vCPUs (AMD EPYC).", "r²SCAN relaxation of the glass in our DFT code, 6 runs (109 atoms): 207 to 809 s each on 16 vCPUs (AMD EPYC, Intel Xeon).", "levels of the glass in our DFT code, once with HSE06 and twice with dielectric-dependent PBE0, 6 runs (109 atoms): 209 to 1,021 s each on 16 vCPUs (AMD EPYC, Intel Xeon).", "melt and quench of the insulator on the channel with PET-MAD, 10 runs (293 atoms): 909 to 2,349 s each on 16 vCPUs (AMD EPYC, Intel Xeon).", "r²SCAN relaxation of the stack in our DFT code, 10 runs (383 atoms): 430 to 835 s each on 16 vCPUs (AMD EPYC, Intel Xeon)."]}